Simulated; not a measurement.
{"formula": "Cs4Sb2Se5", "space_group": "Cm", "property": "Bader charges", "method": {"name": "r²SCAN+rVV10, with Bader's analysis of the density", "program": "our DFT code", "known_error": "In our tests on over 100 crystals, our DFT code's and VASP's mean charges of an element differed by 0.01 e in the median, and by about 0.3 e at most, in perchlorates, where our DFT code's match a calculation with all the electrons."}, "notes": ["Sites are numbered by element in the order of the structure's list, and are given only where an element's atoms differ by 0.05 e or more.", "A Bader charge is not an oxidation state: in a salt it's usually smaller, and in an alloy it also counts how the atoms share the space.", "Our own script averages the atoms' charges, and gives any maximum of the density on a bond between two like atoms of a non-metal or metalloid to those atoms.", "The values leave out spin–orbit coupling.", "The remaining notes are on the crystal's structure and ground state.", "The gap in r²SCAN+rVV10 is typically 20 to 30% too narrow, by our tests."], "structure": {"cell": {"a": 11.521, "b": 8.414, "c": 9.991, "beta": 106.46}, "sites": [["Cs", "2a", 0, 0, 0], ["Cs", "2a", 0.1035, 0, 0.5798], ["Cs", "2a", 0.3427, 0, 0.3498], ["Cs", "2a", 0.6642, 0, 0.6306], ["Sb", "2a", 0.4352, 0, 0.8755], ["Sb", "2a", 0.7078, 0, 0.2566], ["Se", "2a", 0.6732, 0, 0.9854], ["Se", "4b", 0.0817, 0.2662, 0.2914], ["Se", "4b", 0.4112, 0.2261, 0.7023]], "relaxed_in": "r²SCAN+rVV10", "starting_structure": "a calculated one from the Alexandria database"}, "values": {"mean_charges_e": {"Cs": 0.79, "Sb": 0.82, "Se": -0.96}, "charges_of_unlike_sites_e": {"Se1": -0.8, "Se2": -1.0, "Se3": -1.01}, "mean_basin_volumes_Å3": {"Cs": 39.5, "Sb": 35.7, "Se": 43.1}}, "ground_state": {"method": "r²SCAN+rVV10", "program": "our DFT code", "energy_above_hull_meV_per_atom": 31, "magnetic_order": "none"}, "notes_on_the_results": {"notes": ["The basins leave out 4% of the cell, where the density is under 0.001 electrons per bohr³."]}, "run_times": {"this_property": ["Our DFT code, r²SCAN+rVV10 single point with Bader charges (11 atoms, 96 k-points): 29 s on 16 vCPUs (Intel Xeon)."]}}